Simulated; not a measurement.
{"formula": "SrCa6Ag2", "space_group": "C2/m", "property": "surface energy and work function", "of": {"face": "(0 1 0)", "termination": "Ca (out of SrCa6Ag2), with SrCa5Ag2 (out of SrCa6Ag2) at 2.07 Å and SrCa6Ag2 at 4.13 Å beneath it as cut"}, "method": {"name": "r²SCAN on a slab", "program": "dft", "known_error": "In our r²SCAN tests, work functions were 0.2 eV too low on average and up to 0.7 (37 faces of 16 crystals), and five elements' mean surface energies within 21% of measurement; compounds' are untested."}, "notes": ["The surface stress is rough: in our test on one face of a metal, it went from 0.8 to 1.9 N/m with the mesh and the thickness.", "The cut isn't flat, but goes round some atoms.", "The cut breaks 10.0 Ca–Ca (3.75 to 4.03 Å), 7.5 Ca–Ag (3.12 to 3.15 Å), 5.0 Sr–Ca (3.99 to 4.06 Å) and 1.3 Sr–Sr (4.13 Å) bonds per nm², for the two new faces together.", "The slab is bare and stoichiometric. A learned potential (PET-OMat) chose its cut and starting positions, from which r²SCAN relaxed it. A reconstruction may have been missed, and no other thickness was tried."], "values": {"surface_energy_J_per_m2": 0.65, "work_function_eV": 2.72, "tensile_surface_stress_averaged_over_directions_N_per_m": 0.3, "outer_atoms_move_out_from_slab_middle_A": {"Ca": -0.37}}, "structure": {"cell": {"a": 13.42, "b": 4.132, "c": 12.413, "beta": 106.47}, "sites": [["Sr", "2a", 0, 0, 0], ["Ca", "4i", 0.1552, 0, 0.5501], ["Ca", "4i", 0.2412, 0, 0.8603], ["Ca", "4i", 0.485, 0, 0.7139], ["Ag", "4i", 0.1915, 0, 0.2954]], "relaxed_in": "r²SCAN", "starting_structure": "a calculated one from the Alexandria database", "slab": {"atoms": 45, "thickness_A": 10.3, "surface_cell": {"a": 12.41, "b": 13.42, "gamma": 106.5}}}, "ground_state": {"method": "r²SCAN", "program": "dft", "energy_above_hull_meV_per_atom": 17, "magnetic_order": "none"}, "notes_on_the_results": {"notes": ["Another cut of this face gives 0.58 J/m²."]}, "run_times": {"this_property": ["The learned potential PET-OMat, first guess at the structure, which DFT may not use (9 atoms): 9 s on 4 vCPUs (AMD EPYC).", "The learned potential PET-OMat, screening and relaxations of candidate slabs, 3 runs (at most 112 atoms): from 24 s (1 face) to 6.0 min (16 faces) on 16 vCPUs (AMD EPYC), summing to 7.3 min.", "r²SCAN relaxation in a fixed cell, 5 runs (cell with vacuum): from 20 s (18 atoms, 27 k-points, 4 steps) to 2.1 min (45 atoms, 9 k-points, 4 steps) on 16 vCPUs, summing to 6.3 min.", "r²SCAN single point, 9 runs: from 26 s (18 atoms, 70 k-points, cell with vacuum) to 3.5 min (18 atoms, 420 k-points) on 16 vCPUs, summing to 13 min.", "Together these used 7.0 vCPU-hours.", "These runs were for 5 cuts of its faces together."]}}